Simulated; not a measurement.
{"property": "charge levels of a point defect", "host": "zinc-blende GaAs", "formula": "GaAs", "space_group": "F-43m", "defect": "Sn on a site of Ga", "symbol": "Sn_Ga", "method": "The defects' values and the gaps are calculated by DFT, and not measured. The main ones are the hybrid HSE06's, with r²SCAN's beside them where those were obtained. The program is the DFT code, a plane-wave PAW code, at 420 eV, with one mean-value k-point in each supercell. In every functional the cell is held at r²SCAN's lattice, and the host's sites and the distances between them are r²SCAN's. At each charge r²SCAN relaxed many starts in the small cell (sites, bonds made or broken, spins and random moves), and the best of those in the main cell. HSE06 then relaxed the best few at the charges that might be stable, with further starts where a carrier might settle on one atom. In the main cell the lowest states' energies add r²SCAN's change from that k-point to a 2×2×2 mesh. Charged cells have Kumagai and Oba's correction (Phys. Rev. B 89, 195205), by our own code, with the static permittivity. Band edges are the perfect crystal's in the same functional, a hybrid's from a coarse mesh plus r²SCAN's change to a fine one, and they aren't shifted to the measured gap. As a check of the size, r²SCAN's lowest structures were relaxed again in the large cell. There is no spin–orbit coupling, dispersion term or vibrational energy. Each run's spin is collinear and fixed. Open shells with no net spin were tried only on dangling bonds in a covalent crystal, or where some moments had turned over by themselves. Holes on separate anions were mostly tried only with parallel spins, so their net spin is undecided.", "known_error": "Against 60 measured levels of pairs, most of them in Si and none a deep one in an oxide, this method's HSE06 missed by 0.09 eV on average and by at most 0.42, so close levels or spins may be in the wrong order, and 14 of the 60 came out metastable or at or beyond a band's edge. Against 18 measured binding energies HSE06 missed by 0.21 eV on average and by at most 0.74, nearly always binding too strongly. Other functionals' values weren't checked against measurements. Levels in wide-gap oxides and nitrides are probably less sure, since they move with the share of exact exchange. The large cell moved about 95% of r²SCAN's levels and bindings by 0.09 eV or less, though it tends to move a layered host's further. Searching 61 defects again, with three times the random moves, found a lower state in HSE06 for 5 of them, by 0.2 to 0.5 eV, and at 7 of 183 stable charges.", "definitions": "Each charge has the lowest sites, shape and spin that were found for it, so a level may join states on unlike sites. Levels are thermodynamic. Stable charges, structures and unlabelled values are HSE06's. A level at or just beyond an edge is of a localised state, and may lie inside the real gap, above all where HSE06's is too narrow. Another functional's values are for the same charges, from its own valence band, and may lie outside its own gap. They're left out where no such state was obtained in it, or its lowest isn't counted. A state isn't counted if a carrier has over 30% of its weight spread on the far half of the atoms, so shallow, hydrogen-like levels are missing, and such a donor or acceptor shows as charged across the gap. Nor is one in which the host breaks down at an extreme charge, by joining its anions with more holes than the parts bring or by further atoms leaving their sites, though most that have a milder charge's shape do count, as do most pairs with v_O at +2. Such states weren't searched in full. A state's energy is its cell's less the perfect cell's, with its electrons exchanged at the valence band's top and no reservoir for its atoms. Its nearest atoms are in Å from its middle. An atom's moment is the spin in its share of the cell, which can be a neighbour's dangling bond's. A small v is a vacancy.", "notes_with_values_in_HSE06_unless_they_name_another_method": [], "band_gap_eV": {"HSE06": 1.35, "r2SCAN": 0.96}, "stable_charges_in_HSE06": [1], "charge_transition_levels": [], "states": [{"method": "HSE06, with r²SCAN's change to the finer mesh in its energy", "charge": 1, "stable_for_fermi_levels_eV": [0.0, 1.35], "net_spin_μB": 0, "structure": "One Sn lies on a 4-fold site of Ga, with 4 As at 2.59 Å.", "energy_eV": {"HSE06": -2244.584}, "of_which_Kumagai_Oba_correction_eV": 0.119, "nearest_atoms": ["Sn 0.00 0.00 0.00", "As 1.50 -1.50 -1.49", "As 1.50 1.49 1.50", "As -1.49 -1.50 1.50", "As -1.50 1.50 -1.50"]}], "search": {"charges_tried": [-1, 0, 1, 2, 3], "r2SCAN_relaxations_in_the_small_cell": 168, "r2SCAN_relaxations_in_the_main_cell": 8, "HSE06_relaxations": 1}, "host_crystal": {"lattice": "relaxed in r²SCAN", "primitive_cell_Å": ["2.8335 -2.8335 0.0000", "-2.8335 0.0000 -2.8333", "2.8335 2.8335 0.0000"], "atoms_Å": ["Ga 0.0000 0.0000 0.0000", "As 1.4167 -1.4167 -1.4167"], "static_permittivity_in_r2SCAN_xx_yy_zz": [13.6, 13.6, 13.6], "supercells": {"small": {"atoms": 64, "nearest_image_Å": 11.3}, "main": {"atoms": 216, "nearest_image_Å": 17.0, "matrix": [[3, 6, 3], [3, 0, 3], [3, 0, -3]], "k_point": [0.23, -0.23, -0.25]}, "large": {"atoms": 440, "nearest_image_Å": 23.7}}}, "run_times": ["search of many r²SCAN relaxations, four at a time, in the small cell, 5 runs (64 atoms): 450 to 1,070 s each on 16 vCPUs (AMD EPYC).", "r²SCAN relaxation, in the main cell: 72 s on 32 vCPUs (AMD EPYC).", "r²SCAN relaxation, in the main cell, 8 runs: 6 to 18 s each on one H100.", "HSE06 band edges, in the primitive cell (2 atoms): 15 s on 32 vCPUs (AMD EPYC).", "r²SCAN band edges, in the primitive cell, 2 runs (2 atoms): 6 to 25 s each on 32 vCPUs (AMD EPYC).", "HSE06 relaxation, in the main cell, 2 runs: 16 to 19 s each on one H100.", "r²SCAN single point, in the main cell on 2×2×2 k-points: 273 s on 32 vCPUs (AMD EPYC).", "r²SCAN single point, in the main cell on 2×2×2 k-points, 3 runs: 10 to 11 s each on one H100.", "r²SCAN single point, in the main cell: 5 s on one H100.", "r²SCAN relaxation, in the large cell, 2 runs: 14 to 16 s each on one H100."]}